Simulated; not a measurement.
{"formula": "Au2MnIn", "space_group": "Fm-3m", "property": "Mössbauer parameters", "of": {"nucleus": "197Au"}, "method": {"name": "r²SCAN", "program": "dft", "known_error": "In our tests on ten salts, and no alloy, its splittings missed the measured ones by 0.4 mm/s on average, and by as much where they were small."}, "notes": ["The parameters are for atoms at rest. They are calculated with harder PAW data than usual. Velocities are for the γ ray of 77.3 keV.", "The hyperfine field rests on the calculated magnetic order, leaves out its orbital and dipolar parts, which can be as large, and isn't given as a value. It has hardly been tested at this nucleus, and may be several times off.", "The line was fitted to shifts from −1.47 to +2.45 mm/s, so one outside that range may be further off.", "The values leave out spin–orbit coupling.", "The remaining notes are on the crystal's structure and ground state.", "r²SCAN can give a metal moments that are too large, or that the real one lacks, and can choose the wrong order."], "caution": "The crystal's structure or ground state is in some doubt; see the notes after the results.", "structure": {"cell": {"a": 6.604}, "sites": [["Au", "8c", 0.25, 0.25, 0.25], ["Mn", "4a", 0, 0, 0], ["In", "4b", 0.5, 0.5, 0.5]], "relaxed_in": "r²SCAN", "starting_structure": "a calculated one from the Alexandria database"}, "values": {"sites": {"Au": {"isomer_shift_mm_per_s": null, "quadrupole_splitting_mm_per_s": 0, "contact_hyperfine_field_T": null}}}, "ground_state": {"method": "r²SCAN", "program": "dft", "energy_above_hull_meV_per_atom": 67, "magnetic_order": "ferromagnetic", "kind_of_order_is_decided_in_this_method": false}, "notes_on_the_results": {"notes": ["At Au the isomer shift comes out as +2.75 mm/s.", "At Au the calculation gives a contact hyperfine field of −194.2 T, counted as positive along the crystal's net spin moment.", "By Löwdin's projections, Au's d orbitals hold 9.70 electrons. These counts move charge from anions to cations, so they compare only between sites with like neighbours, and to about 0.03 electron.", "The isomer shift is against a source in Pt, from the density at the nucleus by a straight line that is fitted to the measured shifts of 12 sites. It misses those by nearly a fifth of their range, so the shift isn't given as a value.", "The remaining notes are on the crystal's structure and ground state.", "The magnetic order is undecided, since the lowest states are too close to rank with confidence."]}, "run_times": {"this_property": ["r²SCAN single point with electric field gradients (4 atoms, 24×24×24 k-mesh, spin-polarised, 800 eV cutoff): 60 s on 16 vCPUs (AMD EPYC).", "r²SCAN single point with electric field gradients (4 atoms, 5,488 k-points, spin-polarised, 800 eV cutoff): 77 s on 4 vCPUs (AMD EPYC).", "r²SCAN single point (4 atoms, 16×16×16 k-mesh, spin-polarised): 46 s on 4 vCPUs (AMD EPYC).", "Together these used 24 vCPU-minutes."]}}